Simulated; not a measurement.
{"formula": "Sc3Zr", "space_group": "Imm2", "property": "electric field gradients and quadrupole couplings", "method": {"name": "r²SCAN", "program": "dft", "known_error": "In our tests on 74 crystals, none a known magnet or with a U, 83 quadrupole couplings lay typically 10% from the measured ones, but small ones can be far off, and in four salts with nearly degenerate d orbitals Fe's Mössbauer splittings were mostly 1.6 to 3 times too large."}, "notes": ["The gradients are for atoms at rest. Vzz is the tensor's principal value of largest size. A coupling is the size of eQVzz/h, for the isotope's tabulated quadrupole moment Q (Stone, IAEA, INDC(NDS)-0833, 2021). A site's number counts its element's sites in the structure's order.", "The gradients are those of the magnetic state, whose order, uneven filling of the orbitals or slight distortion can give a site a gradient or an asymmetry that the structure's symmetry forbids. Where it makes a site's atoms differ, the largest is given. An NQR line leaves out the hyperfine field of that order, which would split it."], "caution": "Some of these results are doubtful; see the notes after them.", "values": {"sites": {"Sc1": {"Vzz_1e21_V_per_m2": 2.81, "asymmetry": 0.66, "Vzz_axis": "along b", "isotope": "45Sc", "quadrupole_coupling_size_MHz": 14.9, "highest_NQR_line_MHz": 3.06}, "Sc2": {"Vzz_1e21_V_per_m2": 0.77, "asymmetry": 0.6, "Vzz_axis": "at 18° to its shortest bond (to Sc)", "isotope": "45Sc", "quadrupole_coupling_size_MHz": 4.07, "highest_NQR_line_MHz": 0.84}, "Zr": {"Vzz_1e21_V_per_m2": 4.57, "asymmetry": 0.36, "isotope": "91Zr", "quadrupole_coupling_size_MHz": 19.5, "highest_NQR_line_MHz": 5.69}}}, "structure": {"cell": {"a": 3.273, "b": 10.348, "c": 5.745}, "sites": [["Sc", "2a", 0, 0, 0], ["Sc", "4d", 0, 0.2497, 0.3244], ["Zr", "2b", 0, 0.5, 0.9884]], "relaxed_in": "r²SCAN", "starting_structure": "a calculated one from the Alexandria database"}, "ground_state": {"method": "r²SCAN", "program": "dft", "energy_above_hull_meV_per_atom": 19, "magnetic_order": "ferromagnetic"}, "notes_on_the_results": {"notes": ["At Zr, a coarser mesh of k-points may change the gradient by up to a quarter, or by 0.04 × 10²¹ V/m² where it is small.", "The remaining notes are on the crystal's structure and ground state.", "DFT often gives a metal weak moments that the real one lacks, so this one's may not be real."]}, "run_times": {"this_property": ["r²SCAN single point with electric field gradients, 2 runs (4 atoms, spin-polarised): 71 s (4,096 k-points) and 2.4 min (12,288 k-points) on 16 vCPUs (AMD EPYC)."]}}